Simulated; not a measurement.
{"formula": "Zn3P2", "space_group": "P4_2/nmc", "property": "an insulator's band gap by Slater's half-occupation idea, a semilocal stand-in for GW", "method": {"name": "the DFT-1/2 method, starting from the crystal as relaxed in r²SCAN", "program": "VASP 6.6.1; Quantum ESPRESSO 7.5 for the free atoms' tabulated potentials", "run_in": "PBEsol-1/2", "in_general": "Ferreira, Marques and Teles's method (2008) adds to PBEsol the change in an atom's potential on losing half an electron, cut off to give the widest gap. It is self-consistent, without spin–orbit coupling. Against Tran and Blaha's measured gaps (2017), ours average 0.3 eV too wide for 32 semiconductors (at worst 1.0), and too narrow for five wide-gap oxides (0.5), seven wide-gap halides (1.0), and copper(I) oxide and halides (0.9). Quantum ESPRESSO's atomic code gives that change in the potential, and VASP the levels. Our own scripts trim the change, add it to the PAW data, choose the shells and radii, and find the band edges.", "caveats": ["Its base functional and its rule for d shells were kept here partly because the alternatives overshot measured gaps further, and this crystal may have been among those compared."]}, "caution": "Some of these results are doubtful; see the notes after them.", "values": {"band_gap_in_PBEsol-1/2_in_eV": 1.24, "excess_of_the_least_direct_gap_over_the_band_gap_in_PBEsol-1/2_in_eV": 0}, "structure": {"origin_choice": 2, "cell": {"a": 8.03, "c": 11.336}, "sites": [["Zn", "8g", 0.25, 0.0335, 0.1354], ["Zn", "8g", 0.25, 0.5029, 0.3972], ["Zn", "8g", 0.25, 0.5336, 0.8568], ["P", "4c", 0.75, 0.25, 0.0029], ["P", "4d", 0.25, 0.25, 0.4957], ["P", "8f", 0.0038, 0.9962, 0.25]], "relaxed_in": "r²SCAN", "starting_structure": "a measured one from the Crystallography Open Database"}, "notes_on_the_results": {"notes": ["Band gap in PBEsol-1/2, by VASP, on the structure that r²SCAN gave: 1.24 eV, direct, at Γ.", "In plain PBEsol, the valence top's projection on the atoms' orbitals is 69% P p, 19% Zn d and 11% Zn p. Half an electron was taken from P 3p.", "The radius was scanned on a coarser k-mesh, where plain PBEsol gives a gap of 0.26 eV. With P 3p's potential cut off at 1.44, 1.69 and 1.98 Å, the gap is 1.00, 1.21 and 1.19 eV, so 1.80 Å was taken, at the peak of a curve through those.", "With the correction, Zn 3d holds 24% of the top on that mesh, short of the quarter from which a shell is corrected. Correcting it too would give 1.67 eV there, in place of 1.24. That threshold is only a convention, and a like crystal may fall on its other side.", "With the correction, the projection is 67% P p and 24% Zn d at the valence top, and 65% Zn s and 14% P s at the conduction bottom.", "Band gap in r²SCAN itself, by our DFT code in the ground state: 0.68 eV, direct, at Γ."]}, "run_times": {"this_calculation": ["VASP, PBEsol-1/2 ground state and band-edge search, with the coarser runs that choose the correction (40 atoms, 36 k-points): 37 min on 16 vCPUs (Intel Xeon)."]}}